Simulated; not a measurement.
{"material": "amorphous Ga₁₃In₈Se₇₉", "nominal_atomic_percent": {"Ga": 13.0, "In": 8.0, "Se": 79.0}, "how_its_cells_were_made": "A learned potential (a NEP) cooled 6 melts of about 100 atoms (starting temperature 1200 K) at 0.7 K/ps, under 0.3 GPa, and another, PET-MAD, annealed them. VASP, in r²SCAN+rVV10 without spin, then relaxed each glass's atoms and volume at 0 K. The melts were cooled under a load, which was chosen to bring six trial glasses near their measured densities. So fast a quench leaves more disorder than a real glass has, and the composition may really crystallise or unmix.", "cell": "Number 3 of 6. One cell's values scatter about the glass's.", "atoms_in_the_cell": {"Ga": 12, "In": 8, "Se": 77}, "structure": {"method": "A learned potential's quench, last relaxed in r²SCAN+rVV10 by our DFT code.", "cubic_cell_side_angstrom": 14.111, "positions_angstrom": {"Ga": [[12.08, 8.61, 5.87], [0.87, 14.01, 4.87], [10.87, 9.35, 2.59], [4.12, 0.08, 10.12], [0.18, 11.11, 7.52], [1.33, 12.59, 2.21], [13.93, 7.24, 7.82], [6.88, 4.41, 3.73], [13.04, 3.78, 8.26], [3.79, 10.28, 8.92], [3.48, 3.57, 10.38], [0.29, 3.81, 4.97]], "In": [[9.59, 5.46, 5.73], [6.37, 2.89, 6.9], [3.81, 7.33, 11.12], [0.55, 9.69, 10.97], [6.1, 8.01, 4.77], [3.73, 2.21, 4.45], [12.07, 12.48, 3.83], [14.01, 5.31, 11.46]], "Se": [[7.85, 5.48, 11.66], [12.79, 3.89, 0.64], [3.76, 8.48, 7.33], [4.17, 1.98, 8.65], [13.1, 11.08, 9.54], [8.87, 3.28, 12.06], [0.91, 7.26, 9.93], [1.42, 4.8, 3.1], [11.26, 3.39, 6.69], [8.07, 11.57, 1.78], [10.66, 10.2, 4.84], [4.12, 0.84, 12.57], [1.87, 8.44, 0.17], [13.79, 0.19, 2.76], [9.94, 13.94, 4.24], [4.71, 3.1, 12.47], [0.68, 5.05, 7.1], [8.59, 10.33, 10.19], [12.06, 0.79, 9.94], [8.42, 2.41, 8.54], [9.53, 6.44, 12.97], [10.74, 0.8, 0.96], [13.29, 12.91, 6.21], [6.7, 7.31, 0.95], [2.76, 12.78, 4.14], [9.48, 10.59, 8.0], [12.25, 11.1, 1.51], [0.83, 3.3, 1.37], [3.77, 7.4, 3.78], [1.64, 1.92, 5.95], [6.64, 5.65, 8.37], [7.74, 1.79, 10.67], [13.89, 8.96, 13.32], [12.01, 2.14, 11.88], [3.82, 5.58, 9.22], [5.92, 11.32, 8.69], [3.74, 1.93, 1.9], [5.86, 8.82, 13.5], [11.61, 7.69, 8.0], [1.94, 13.14, 10.03], [10.35, 9.9, 11.68], [3.16, 9.69, 3.71], [6.07, 7.91, 7.51], [13.15, 6.01, 13.79], [6.42, 7.93, 11.38], [6.69, 0.37, 3.55], [8.42, 3.14, 5.03], [8.86, 6.52, 7.97], [11.86, 4.63, 10.11], [1.3, 3.11, 11.3], [8.87, 9.45, 1.28], [2.03, 12.43, 14.0], [6.5, 10.57, 4.51], [8.36, 12.53, 7.23], [4.89, 4.45, 5.19], [0.43, 9.03, 6.2], [8.48, 0.59, 0.18], [1.71, 0.43, 13.04], [5.34, 5.34, 0.72], [10.76, 7.62, 11.33], [5.05, 14.09, 1.97], [8.01, 6.58, 3.79], [8.29, 12.49, 13.69], [2.43, 12.09, 7.92], [5.47, 0.53, 5.63], [12.06, 0.15, 13.28], [12.28, 2.78, 4.65], [5.98, 12.78, 10.53], [3.18, 9.93, 11.2], [11.73, 7.14, 2.37], [5.07, 10.57, 2.63], [9.99, 14.07, 6.56], [2.63, 6.45, 13.27], [13.85, 1.53, 8.68], [11.92, 6.49, 4.63], [0.23, 10.42, 2.5], [6.95, 3.79, 1.43]]}}, "density": {"method": "The volume that VASP's r²SCAN+rVV10 gave after the learned potential's quench.", "known_error": "It was about 4% under the measured density in 32 chalcogenide glasses and films.", "g_per_cm3": 4.63}, "thermal_conductivity": {"method": "Calculated by the harmonic theory of Allen and Feldman, in r²SCAN+rVV10 without spin, by our plane-wave PAW DFT code. That relaxed the cell's atoms again at its volume, to 0.003 eV/Å, and found its force constants by perturbation theory, at 420 eV and Γ. They were interpolated to 4×4×4 wavevectors. The long-ranged forces of the Born charges are left out in this cell, where the filled and empty levels at that k-point, which may be a defect's, lie within 0.5 eV, and the levels there are smeared by 0.05 eV. A mode's diffusivity sums its couplings to the others by the heat flux, and we gave that sum's delta function a Gaussian's standard deviation of 0.39 meV, which is four spacings of the lower half of the modes. The modes have Bose–Einstein statistics, and the structure is frozen at every temperature. Anharmonicity, the long free paths of sound waves, any electrons' heat and a film's interfaces are left out.", "known_error": "It usually reads low, and it failed its check on changes. For about 35 chalcogenide glasses and films at room temperature, it gave a median of about 0.75 of the measured value, and 0.6 to 1.15 for eight in ten. Most bulk selenides read about 0.7, as did Ge₂Sb₂Te₅, the best-measured film, while one laboratory's films and two Te-rich glasses mostly read high. It followed the changes among bulk Ge–Ga–Se glasses, but among like tellurides it did worse than assuming none. Other temperatures are unchecked, and many such glasses soften or crystallise below 600 K.", "at_300_k_w_per_m_k": 0.154, "along_x_y_and_z_at_300_k_w_per_m_k": [0.145, 0.169, 0.149], "by_temperature_w_per_m_k": {"100 K": 0.141, "150 K": 0.148, "200 K": 0.152, "250 K": 0.153, "300 K": 0.154, "400 K": 0.155, "500 K": 0.156, "600 K": 0.156}}, "run_times": ["r²SCAN+rVV10 relaxation, perturbation theory and Allen–Feldman sums in our DFT code (97 atoms): 3,926 s on 16 vCPUs (AMD EPYC)."]}